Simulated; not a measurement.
{"material": "NiAl(110) on CaF₂(111) (fluorite structure)", "family": "metal films on oxides and halides", "design": {"metal": "NiAl(110)", "substrate": "CaF2(111)"}, "interface": "NiAl(110) on CaF₂(111) (fluorite structure)", "metal_structure": "caesium chloride", "model": "A clean film on a clean face, at 0 K. It is strained to a common cell with at least six of its atoms to a layer, and never to a smaller one or a multiple of that, even where the two lattices match, so it usually meets the face at many different sites. The work of adhesion is the work to part them, or twice the metal's surface energy if that is less. The contact angle follows from it by the Young–Dupré equation.", "method": "r²SCAN+rVV10 with PAW at 450 eV, in the DFT code. The learned potential PET-MAD searched for the face's reconstruction and the film's placing, and DFT relaxed the lowest that it found, with the ceramic's lower half held and the film's outer layers rigid. There is no dipole correction. Each material's crystal and surface energy, and an insulator's band edges, were calculated once beforehand, and aren't among this design's timed runs.", "check_against_measurements": {"summary": "The work of adhesion was compared with published wetting, mostly read at second hand (Harding 1970, Ogino 1973, Li 1992, Gladkikh 2015, and others). Nearly all is of liquid drops, whose works were divided by 0.78, the median ratio of the liquids' measured tensions to the calculated surface energies. On 46 pairs, changes were 0.73 J/m² off, against 0.84 for predicting none, but changes of substrate alone were no better than predicting none, and Fe, Co and Ni on silica came out about 1 J/m² too low. So the least change is supported only for a change of metal. A single contact angle, fitted to all pairs, does better, at 0.60. Pairs that reacted in the laboratory were left out, though some are allowed here, such as Ti on MgO. The angle was not scored, and the height and the barrier are unchecked. Three pairs that were found later, on Y₂O₃ and BaTiO₃, were missed by 0.4 to 0.6 J/m², and leave those figures nearly as they are. Only 16 of the listed crystals were compared, so the rest are unchecked, as are films of Sb, Bi and compounds.", "properties": {"work of adhesion": {"bar": "missed, with an error in a change of 0.73 J/m² where at most 0.45 was allowed, and 73% of signs right where 80% were needed", "least_change_taken_as_resolved": "0.8 J/m²"}}, "failed": {"a work of adhesion's change between two substrates": "an error in a change of 0.68 J/m², against a bar of 0.45 and 0.60 for predicting no change"}}, "warnings": ["The film is perfectly ordered, and none of its elements is let gather at a face. Its contact angle is only formal."], "work_of_adhesion_J_per_m2": 0.43, "work_to_part_J_per_m2": 0.43, "work_to_part_before_sides_relax_J_per_m2": 0.76, "work_to_part_by_PET_MAD_J_per_m2": 0.31, "given_back_as_sides_relax_J_per_m2": {"film": 0.1, "ceramic": 0.23}, "contact_angle_degrees": 142, "metal_surface_energy_J_per_m2": 2.0, "ceramic_surface_energy_mean_of_both_faces_J_per_m2": 0.6, "first_layer_above_highest_ceramic_atom_angstrom": 2.26, "first_layer_to_nearest_ceramic_atom": {"Al–F": {"least_angstrom": 1.88, "mean_angstrom": 2.83, "film_atoms": 9, "film_atoms_near_the_least": 3, "near_means_within_angstrom": 0.35}, "Al–Ca": {"least_angstrom": 3.56, "mean_angstrom": 3.68, "film_atoms": 9, "film_atoms_near_the_least": 8, "near_means_within_angstrom": 0.35}, "Ni–F": {"least_angstrom": 3.03, "mean_angstrom": 3.24, "film_atoms": 9, "film_atoms_near_the_least": 7, "near_means_within_angstrom": 0.35}, "Ni–Ca": {"least_angstrom": 3.58, "mean_angstrom": 3.85, "film_atoms": 9, "film_atoms_near_the_least": 6, "near_means_within_angstrom": 0.35}}, "in_the_top_angstrom_of_a_cell_of_the_bare_face": "1 F and 1 Ca", "area_angstrom2": 101.6, "film_principal_strains": [0.0318, -0.0522], "angle_as_laid_between_film_shortest_in_plane_bond_and_face_shortest_repeat_degrees": 0.0, "k_mesh": [4, 2, 1], "electron_barrier_with_HSE06_edges_eV": 3.26, "ceramic_HSE06_gap_on_its_mesh_eV": 9.53, "barrier_range_over_the_middle_atoms_eV": 0.55, "barrier_definition": "The bulk's HSE06 conduction edge, lined up on the electrostatic potential at the slab's middle atoms, less the slab's r²SCAN+rVV10 Fermi level. The range is the span of those atoms' line-ups. That span is between single sites of a thin, relaxed slab, and isn't the mean's error. In 173 test designs the innermost atoms alone moved the mean by at most about 0.25 eV.", "bulk_HSE06_and_r2SCAN_edges_seconds_on_16_CPUs": 4, "crystals": ["NiAl is indexed in Pm-3m, with a = 2.857 Å, as DFT relaxed it. It started from the Crystallography Open Database's entry 9008802, which PET-MAD relaxed first."], "structure_relaxed_by_PET_MAD": {"cell_angstrom": [[0.0, 6.633, 0.0], [-15.319, 0.0, 0.0], [0.0, 0.0, 27.713]], "elements": ["F", "F", "F", "F", "F", "F", "F", "F", "Ca", "Ca", "Ca", "Ca", "Ca", "Ca", "Ca", "Ca", "F", "F", "F", "F", "F", "F", "F", "F", "F", "F", "F", "F", "F", "F", "F", "F", "Ca", "Ca", "Ca", "Ca", "Ca", "Ca", "Ca", "Ca", "F", "F", "F", "F", "F", "F", "F", "F", "F", "F", "F", "F", "F", "F", "F", "F", "Ca", "Ca", "Ca", "Ca", "Ca", "Ca", "Ca", "Ca", "F", "F", "F", "F", "F", "F", "F", "F", "Al", "Al", "Al", "Al", "Al", "Al", "Al", "Al", "Al", "Ni", "Ni", "Ni", "Ni", "Ni", "Ni", "Ni", "Ni", "Ni", "Al", "Al", "Al", "Al", "Al", "Al", "Al", "Al", "Al", "Ni", "Ni", "Ni", "Ni", "Ni", "Ni", "Ni", "Ni", "Ni", "Al", "Al", "Al", "Al", "Al", "Al", "Al", "Al", "Al", "Ni", "Ni", "Ni", "Ni", "Ni", "Ni", "Ni", "Ni", "Ni", "Al", "Al", "Al", "Al", "Al", "Al", "Al", "Al", "Al", "Ni", "Ni", "Ni", "Ni", "Ni", "Ni", "Ni", "Ni", "Ni"], "positions_angstrom": [[-9.57, 5.528, 5.5], [-7.655, 2.212, 5.5], [-5.74, 5.528, 5.5], [-3.825, 2.212, 5.5], [-1.91, 5.528, 5.5], [-15.315, 2.212, 5.5], [-13.4, 5.528, 5.5], [-11.485, 2.212, 5.5], [-11.488, 4.42, 6.313], [-9.573, 1.104, 6.313], [-7.658, 4.42, 6.313], [-5.743, 1.104, 6.313], [-3.828, 4.42, 6.313], [-1.914, 1.104, 6.313], [-15.318, 4.42, 6.313], [-13.403, 1.104, 6.313], [-13.402, 3.316, 7.116], [-11.487, 6.633, 7.116], [-9.572, 3.316, 7.116], [-7.657, 6.633, 7.116], [-5.742, 3.316, 7.116], [-3.827, 6.633, 7.116], [-1.912, 3.316, 7.116], [-15.317, 6.633, 7.116], [-11.489, 4.422, 8.659], [-9.574, 1.105, 8.659], [-7.659, 4.422, 8.659], [-5.744, 1.105, 8.659], [-3.829, 4.422, 8.659], [-1.914, 1.105, 8.659], [-15.319, 4.422, 8.659], [-13.404, 1.105, 8.659], [-13.404, 3.317, 9.454], [-11.489, 0.0, 9.454], [-9.574, 3.317, 9.454], [-7.66, 0.0, 9.454], [-5.745, 3.317, 9.454], [-3.83, 0.0, 9.454], [-1.915, 3.317, 9.454], [0.0, 0.0, 9.454], [-9.565, 5.538, 10.261], [-7.595, 2.164, 10.347], [-5.678, 5.551, 10.379], [-3.905, 2.167, 10.385], [-1.939, 5.52, 10.331], [-0.009, 2.222, 10.282], [-13.452, 5.565, 10.297], [-11.47, 2.22, 10.258], [-13.376, 3.359, 11.775], [-11.502, 6.638, 11.776], [-9.52, 3.322, 11.797], [-7.667, 6.464, 11.935], [-5.784, 3.425, 12.07], [-3.715, 6.576, 12.136], [-1.962, 3.28, 11.857], [-0.112, 6.712, 11.92], [-9.688, 5.52, 12.563], [-7.738, 2.115, 12.645], [-5.74, 5.574, 12.729], [-3.875, 2.18, 12.701], [-1.808, 5.428, 12.664], [0.11, 2.275, 12.591], [-13.38, 5.574, 12.613], [-11.483, 2.233, 12.555], [-11.5, 4.407, 13.337], [-9.634, 1.07, 13.34], [-8.098, 4.24, 13.849], [-5.804, 1.111, 13.341], [-3.582, 4.261, 13.78], [-1.794, 1.558, 13.865], [0.071, 4.43, 13.353], [-13.361, 1.149, 13.303], [-8.352, 4.122, 15.692], [-10.107, 6.332, 16.082], [-13.528, 4.076, 16.075], [-11.827, 8.512, 16.106], [-15.22, 6.268, 16.09], [-18.685, 4.124, 15.686], [-16.956, 8.455, 15.714], [-20.311, 6.341, 16.107], [-6.669, 8.528, 16.065], [-5.845, 4.119, 16.215], [-7.549, 6.318, 16.238], [-10.929, 4.089, 16.148], [-9.235, 8.566, 16.195], [-12.666, 6.284, 16.195], [-16.12, 4.047, 16.195], [-14.407, 8.512, 16.199], [-17.755, 6.25, 16.264], [-19.455, 8.563, 16.255], [-6.692, 5.212, 18.164], [-8.412, 7.426, 18.161], [-11.8, 5.189, 18.134], [-10.119, 9.628, 18.134], [-13.518, 7.402, 18.148], [-16.899, 5.179, 18.177], [-15.219, 9.612, 18.146], [-18.622, 7.405, 18.173], [-20.332, 9.631, 18.172], [-7.567, 9.652, 18.144], [-9.224, 5.182, 18.122], [-12.669, 9.617, 18.196], [-10.953, 7.404, 18.188], [-14.365, 5.189, 18.192], [-17.773, 9.614, 18.087], [-16.096, 7.419, 18.143], [-19.44, 5.174, 18.154], [-5.852, 7.424, 18.192], [-8.404, 4.092, 20.193], [-10.106, 6.303, 20.193], [-13.51, 4.092, 20.193], [-11.808, 8.514, 20.193], [-15.212, 6.303, 20.193], [-18.617, 4.092, 20.193], [-16.915, 8.514, 20.193], [-20.319, 6.303, 20.193], [-6.702, 8.514, 20.193], [-5.851, 4.092, 20.193], [-7.553, 6.303, 20.193], [-10.957, 4.092, 20.193], [-9.255, 8.515, 20.193], [-12.659, 6.303, 20.193], [-16.064, 4.092, 20.193], [-14.361, 8.515, 20.193], [-17.766, 6.303, 20.193], [-19.468, 8.515, 20.193], [-6.702, 5.198, 22.213], [-8.404, 7.409, 22.213], [-11.808, 5.198, 22.213], [-10.106, 9.62, 22.213], [-13.51, 7.409, 22.213], [-16.915, 5.198, 22.213], [-15.212, 9.62, 22.213], [-18.617, 7.409, 22.213], [-20.319, 9.62, 22.213], [-7.553, 9.62, 22.213], [-9.255, 5.198, 22.213], [-12.659, 9.62, 22.213], [-10.957, 7.409, 22.213], [-14.361, 5.198, 22.213], [-17.766, 9.62, 22.213], [-16.064, 7.409, 22.213], [-19.468, 5.198, 22.213], [-5.851, 7.409, 22.213]]}, "structure_relaxed_by_DFT": {"cell_angstrom": [[0.0, 6.633, 0.0], [-15.319, 0.0, 0.0], [0.0, 0.0, 27.713]], "elements": ["F", "F", "F", "F", "F", "F", "F", "F", "Ca", "Ca", "Ca", "Ca", "Ca", "Ca", "Ca", "Ca", "F", "F", "F", "F", "F", "F", "F", "F", "F", "F", "F", "F", "F", "F", "F", "F", "Ca", "Ca", "Ca", "Ca", "Ca", "Ca", "Ca", "Ca", "F", "F", "F", "F", "F", "F", "F", "F", "F", "F", "F", "F", "F", "F", "F", "F", "Ca", "Ca", "Ca", "Ca", "Ca", "Ca", "Ca", "Ca", "F", "F", "F", "F", "F", "F", "F", "F", "Al", "Al", "Al", "Al", "Al", "Al", "Al", "Al", "Al", "Ni", "Ni", "Ni", "Ni", "Ni", "Ni", "Ni", "Ni", "Ni", "Al", "Al", "Al", "Al", "Al", "Al", "Al", "Al", "Al", "Ni", "Ni", "Ni", "Ni", "Ni", "Ni", "Ni", "Ni", "Ni", "Al", "Al", "Al", "Al", "Al", "Al", "Al", "Al", "Al", "Ni", "Ni", "Ni", "Ni", "Ni", "Ni", "Ni", "Ni", "Ni", "Al", "Al", "Al", "Al", "Al", "Al", "Al", "Al", "Al", "Ni", "Ni", "Ni", "Ni", "Ni", "Ni", "Ni", "Ni", "Ni"], "positions_angstrom": [[-9.57, 5.528, 5.5], [-7.655, 2.212, 5.5], [-5.74, 5.528, 5.5], [-3.825, 2.212, 5.5], [-1.91, 5.528, 5.5], [-15.315, 2.212, 5.5], [-13.4, 5.528, 5.5], [-11.485, 2.212, 5.5], [-11.488, 4.42, 6.313], [-9.573, 1.104, 6.313], [-7.658, 4.42, 6.313], [-5.743, 1.104, 6.313], [-3.828, 4.42, 6.313], [-1.914, 1.104, 6.313], [-15.318, 4.42, 6.313], [-13.403, 1.104, 6.313], [-13.402, 3.316, 7.116], [-11.487, 6.633, 7.116], [-9.572, 3.316, 7.116], [-7.657, 6.633, 7.116], [-5.742, 3.316, 7.116], [-3.827, 6.633, 7.116], [-1.912, 3.316, 7.116], [-15.317, 6.633, 7.116], [-11.489, 4.422, 8.659], [-9.574, 1.105, 8.659], [-7.659, 4.422, 8.659], [-5.744, 1.105, 8.659], [-3.829, 4.422, 8.659], [-1.914, 1.105, 8.659], [-15.319, 4.422, 8.659], [-13.404, 1.105, 8.659], [-13.404, 3.317, 9.454], [-11.489, 0.0, 9.454], [-9.574, 3.317, 9.454], [-7.66, 0.0, 9.454], [-5.745, 3.317, 9.454], [-3.83, 0.0, 9.454], [-1.915, 3.317, 9.454], [0.0, 0.0, 9.454], [-9.568, 5.537, 10.219], [-7.597, 2.156, 10.312], [-5.675, 5.552, 10.327], [-3.902, 2.17, 10.343], [-1.93, 5.509, 10.285], [-0.009, 2.224, 10.248], [-13.452, 5.56, 10.26], [-11.465, 2.22, 10.224], [-13.371, 3.345, 11.724], [-11.494, 6.63, 11.718], [-9.499, 3.328, 11.743], [-7.652, 6.427, 11.878], [-5.778, 3.438, 11.987], [-3.689, 6.575, 12.033], [-1.973, 3.28, 11.808], [-0.134, 6.721, 11.863], [-9.677, 5.514, 12.542], [-7.729, 2.11, 12.626], [-5.712, 5.569, 12.701], [-3.865, 2.178, 12.685], [-1.807, 5.424, 12.652], [0.119, 2.269, 12.581], [-13.368, 5.568, 12.586], [-11.471, 2.228, 12.537], [-11.504, 4.404, 13.219], [-9.618, 1.063, 13.208], [-8.124, 4.2, 13.821], [-5.775, 1.106, 13.194], [-3.598, 4.273, 13.745], [-1.786, 1.582, 13.828], [0.082, 4.43, 13.234], [-13.353, 1.126, 13.198], [-8.357, 4.12, 15.684], [-10.114, 6.334, 16.08], [-13.532, 4.075, 16.07], [-11.831, 8.512, 16.103], [-15.226, 6.27, 16.08], [-18.695, 4.129, 15.679], [-16.965, 8.454, 15.699], [-20.318, 6.343, 16.103], [-6.679, 8.53, 16.087], [-5.852, 4.123, 16.215], [-7.557, 6.32, 16.236], [-10.925, 4.086, 16.172], [-9.243, 8.566, 16.218], [-12.672, 6.283, 16.208], [-16.136, 4.049, 16.203], [-14.42, 8.516, 16.206], [-17.76, 6.251, 16.26], [-19.461, 8.561, 16.246], [-6.693, 5.214, 18.159], [-8.411, 7.425, 18.164], [-11.804, 5.19, 18.138], [-10.122, 9.628, 18.148], [-13.525, 7.404, 18.145], [-16.906, 5.184, 18.177], [-15.226, 9.616, 18.148], [-18.623, 7.408, 18.164], [-20.333, 9.634, 18.166], [-7.572, 9.658, 18.145], [-9.228, 5.185, 18.114], [-12.674, 9.619, 18.191], [-10.959, 7.404, 18.187], [-14.372, 5.19, 18.187], [-17.779, 9.617, 18.076], [-16.101, 7.422, 18.138], [-19.441, 5.175, 18.148], [-5.85, 7.426, 18.195], [-8.406, 4.095, 20.19], [-10.108, 6.306, 20.19], [-13.512, 4.095, 20.19], [-11.81, 8.517, 20.19], [-15.214, 6.306, 20.19], [-18.619, 4.095, 20.19], [-16.917, 8.517, 20.19], [-20.321, 6.306, 20.19], [-6.704, 8.517, 20.19], [-5.853, 4.095, 20.19], [-7.555, 6.306, 20.19], [-10.959, 4.095, 20.19], [-9.257, 8.517, 20.19], [-12.661, 6.306, 20.19], [-16.066, 4.095, 20.19], [-14.363, 8.517, 20.19], [-17.768, 6.306, 20.19], [-19.47, 8.517, 20.19], [-6.704, 5.2, 22.21], [-8.406, 7.411, 22.21], [-11.81, 5.2, 22.21], [-10.108, 9.622, 22.21], [-13.512, 7.411, 22.21], [-16.917, 5.2, 22.21], [-15.214, 9.622, 22.21], [-18.619, 7.411, 22.21], [-20.321, 9.622, 22.21], [-7.555, 9.622, 22.21], [-9.257, 5.2, 22.21], [-12.661, 9.622, 22.21], [-10.959, 7.411, 22.21], [-14.363, 5.2, 22.21], [-17.768, 9.622, 22.21], [-16.066, 7.411, 22.21], [-19.47, 5.2, 22.21], [-5.853, 7.411, 22.21]]}, "notes_on_the_results": {"warnings": ["The ceramic's top, from which the height is taken, is at its highest F, and 0.44 Å above the bare face's. Of the atoms in its outer 1 Å, 3 of 8 F have risen by 0.37 to 0.44 Å, 2 of 8 Ca have risen by 0.11 to 0.12 Å and 5 of 8 F have sunk by 0.14 to 0.18 Å. The rest have kept their heights within 0.1 Å."]}, "run_times": ["search of a film's placings with PET-MAD (144 atoms): 156 s on 16 vCPUs (Intel Xeon).", "r²SCAN+rVV10 relaxation of a slab, 5 runs (72 to 144 atoms): 53 to 383 s each on 16 vCPUs (AMD EPYC, Intel Xeon).", "r²SCAN+rVV10 levels of a slab (144 atoms): 89 s on 16 vCPUs (AMD EPYC)."]}